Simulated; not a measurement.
{"formula": "RbLiMnBr4", "space_group": "P2_1/m", "property": "electric field gradients and quadrupole couplings", "method": {"name": "r²SCAN+U+rVV10 (U = 1.7 eV on Mn)", "program": "dft", "known_error": "In our tests on 74 crystals, none a known magnet or with a U, 83 quadrupole couplings lay typically 10% from the measured ones, but small ones can be far off, and in four salts with nearly degenerate d orbitals Fe's Mössbauer splittings were mostly 1.6 to 3 times too large."}, "notes": ["The gradients are for atoms at rest. Vzz is the tensor's principal value of largest size. A coupling is the size of eQVzz/h, for the isotope's tabulated quadrupole moment Q (Stone, IAEA, INDC(NDS)-0833, 2021). A site's number counts its element's sites in the structure's order.", "The gradients are those of the magnetic state, whose order, uneven filling of the orbitals or slight distortion can give a site a gradient or an asymmetry that the structure's symmetry forbids. Where it makes a site's atoms differ, the largest is given. An NQR line leaves out the hyperfine field of that order, which would split it.", "The remaining notes are on the crystal's structure and ground state.", "In our tests on five chlorides and bromides, the gap in r²SCAN with a U was up to 1.5 eV too narrow.", "r²SCAN+U+rVV10 can choose the wrong magnetic order, or give one to a crystal that really has none."], "structure": {"cell": {"a": 6.514, "b": 7.482, "c": 8.977, "beta": 103.58}, "sites": [["Rb", "2e", 0.2222, 0.25, 0.0717], ["Li", "2e", 0.3129, 0.25, 0.6639], ["Mn", "2e", 0.8102, 0.25, 0.6523], ["Br", "2e", 0.4837, 0.25, 0.4423], ["Br", "2e", 0.6433, 0.25, 0.8864], ["Br", "4f", 0.0763, 0.0004, 0.7199]], "relaxed_in": "r²SCAN+U+rVV10 (U = 1.7 eV on Mn)", "starting_structure": "a calculated one from the Alexandria database"}, "values": {"sites": {"Rb": {"Vzz_1e21_V_per_m2": -2.16, "asymmetry": 0.13, "isotope": "87Rb", "quadrupole_coupling_size_MHz": 6.97, "highest_NQR_line_MHz": 3.49}, "Li": {"Vzz_1e21_V_per_m2": -0.056, "asymmetry": 0.63, "isotope": "7Li", "quadrupole_coupling_size_MHz": 0.055, "highest_NQR_line_MHz": 0.029}, "Mn": {"Vzz_1e21_V_per_m2": -4.18, "asymmetry": 0.54, "isotope": "55Mn", "quadrupole_coupling_size_MHz": 33.4, "highest_NQR_line_MHz": 9.53}, "Br1": {"Vzz_1e21_V_per_m2": 16.1, "asymmetry": 0.64, "Vzz_axis": "towards a neighbouring Mn", "isotope": "79Br", "quadrupole_coupling_size_MHz": 120, "highest_NQR_line_MHz": 64.1}, "Br2": {"Vzz_1e21_V_per_m2": 10.5, "asymmetry": 0.41, "Vzz_axis": "towards a neighbouring Mn", "isotope": "79Br", "quadrupole_coupling_size_MHz": 78.7, "highest_NQR_line_MHz": 40.5}, "Br3": {"Vzz_1e21_V_per_m2": 11.7, "asymmetry": 0.64, "Vzz_axis": "towards a neighbouring Mn", "isotope": "79Br", "quadrupole_coupling_size_MHz": 87.6, "highest_NQR_line_MHz": 46.6}}}, "ground_state": {"method": "r²SCAN+U+rVV10", "program": "dft", "energy_above_hull_meV_per_atom": 65, "magnetic_order": "antiferromagnetic"}, "notes_on_the_results": {"notes": ["By Löwdin's projections, Br1's p orbital along the axis of Vzz holds 1.81 electrons, and the two across it 1.93 each on average; Br2's p orbital along the axis of Vzz holds 1.84 electrons, and the two across it 1.93 each on average; Br3's p orbital along the axis of Vzz holds 1.82 electrons, and the two across it 1.92 each on average. These counts move charge from anions to cations, so they compare only between sites with like neighbours, and to about 0.03 electron. In our tests an imbalance of under 0.2 electron followed the gradient poorly."]}, "run_times": {"this_property": ["r²SCAN+U+rVV10 single point with electric field gradients (14 atoms, 90 k-points, spin-polarised): 57 s on 16 vCPUs (Intel Xeon).", "r²SCAN+U+rVV10 single point (14 atoms, 90 k-points, spin-polarised): 77 s on 16 vCPUs (Intel Xeon).", "Together these used 36 vCPU-minutes."]}}